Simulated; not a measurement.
{"formula": "K6Tl2Sb3", "space_group": "C2/c", "property": "band gap", "method": {"name": "HSE06, without phonons or spin–orbit coupling, but for the values that name the coupling", "program": "dft", "known_error": "In our tests on 27 semiconductors to which it gave under 1 eV, HSE06 missed the measured gap by 0.2 eV on average."}, "notes": ["HSE06's band edges were sought on its k-mesh, at points where the ground state's bands lie at or near their edges, and where its own levels pointed to a narrower gap. So a place that symmetry doesn't fix is usually taken from those bands, and is only rough.", "The change that spin–orbit coupling makes to the gap is from HSE06 made self-consistent with it.", "Coordinates of k are in the reciprocal axes of the conventional cell."], "caution": "The crystal's structure or ground state is in some doubt; see the notes after the results.", "values": {"band_gap_eV": 0.51, "gap_type": "indirect", "valence_top_at": "near k = (0.21, 0.08, 0.11)", "conduction_bottom_at": "near k = (0.52, 0, −0.18)", "least_direct_gap_eV": 0.59, "least_direct_gap_at": "near k = (0.52, 0, −0.18)", "band_gap_with_spin_orbit_eV": 0.47, "least_direct_gap_with_spin_orbit_eV": 0.55}, "structure": {"cell": {"a": 9.911, "b": 16.998, "c": 19.651, "beta": 104.18}, "sites": [["K", "4e", 0, 0.0244, 0.25], ["K", "4e", 0, 0.7982, 0.25], ["K", "8f", 0.0328, 0.0944, 0.4452], ["K", "8f", 0.0558, 0.2726, 0.9462], ["K", "8f", 0.0891, 0.4252, 0.4466], ["K", "8f", 0.1675, 0.2445, 0.3217], ["K", "8f", 0.171, 0.4159, 0.8234], ["Tl", "8f", 0.1455, 0.4146, 0.2275], ["Tl", "8f", 0.2104, 0.0849, 0.9317], ["Sb", "8f", 0.1215, 0.0889, 0.6304], ["Sb", "8f", 0.1579, 0.2709, 0.1351], ["Sb", "8f", 0.1667, 0.4386, 0.6382]], "relaxed_in": "r²SCAN+rVV10", "starting_structure": "a measured one from the Crystallography Open Database"}, "ground_state": {"method": "r²SCAN+rVV10", "program": "dft", "energy_above_hull_meV_per_atom": 0, "band_gap_eV": 0.38, "band_gap_with_spin_orbit_eV": 0.34, "magnetic_order": "none"}, "notes_on_the_results": {"notes": ["At their nearest, the two edges' k-points lie 0.21 Å⁻¹ apart.", "The coupling changes the ground state's gap by at most a third, and on average narrows its direct gaps by under a third of the least one, so the bands are taken not to be inverted by it.", "The remaining notes are on the crystal's structure and ground state.", "The ground state's band edges weren't searched for again with spin–orbit coupling, so its gap with that may be too wide."]}, "run_times": {"this_property": ["HSE06 single point with band energies, 2 runs (44 atoms): 55 s (9 k-points, bands at 3 k-points) and 4.0 min (3 k-points, bands at 9 k-points) on 32 vCPUs.", "HSE06+SOC single point with band energies (44 atoms, 9 k-points, bands at 3 k-points): 11 min on 32 vCPUs (AMD EPYC).", "Together these used 8.6 vCPU-hours."]}}